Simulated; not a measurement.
{"formula": "VFeB", "space_group": "Pmma", "property": "relaxed structure and formation energy", "method": {"name": "r²SCAN", "program": "dft", "known_error": "On magnetic metals in our tests, it missed measured formation enthalpies by 0.08 eV per atom and volumes by 2% on average. Its competing phases and elements may have used any of our builds. Put on one zero, their energies agreed within 0.13 meV per atom in nine of ten, but about one magnetic run in fifty ended in another state."}, "notes": ["A learned potential took the relaxation's first steps, and DFT finished it. No distortion of lower symmetry was looked for, except any that an order of spins or orbitals brings, so the crystal may be unstable against one.", "The hull is built from a list of measured and predicted phases of these elements, in the same method. Most of those were relaxed by a learned potential and then loosely by DFT, which in a few left the potential's cell as it was.", "In our tests the cohesive energies of 22 transition metals missed by 0.4 eV per atom on average, and a compound carries its elements' errors in proportion.", "The states at the Fermi level are averaged over about 0.1 eV.", "A label such as V1 counts that element's sites, in the structure's order.", "The formation energy is relative to bcc V, ferromagnetic bcc Fe and α-rhombohedral B.", "r²SCAN puts the magnetic metals Cr, Fe and Co too low in energy beside many of their compounds, so one that has been made can seem unstable, most of all where that element is among its competing phases. In our tests, the formation energies of CoSb, Co₂P, Zr₂Co, HfCo₂, FeGe, FeSi and Cr₃Si lay about 0.1 to 0.2 eV per atom above measured ones, but those of Pt's alloys with Cr or Fe (CrPt₃, FePt, FePt₃ and Fe₃Pt) lay about as far below.", "A non-collinear magnetic order, of which none was calculated, may be lower.", "r²SCAN can give a metal moments that are too large, or that the real one lacks, and can choose the wrong order."], "values": {"formation_energy_eV_per_atom": -0.496, "energy_above_hull_meV_per_atom": 115, "cohesive_energy_eV_per_atom": 5.67, "band_gap_eV": 0.0, "states_at_fermi_level_per_eV_per_atom": 0.55, "unenhanced_sommerfeld_coefficient_mJ_per_K2_per_mol_of_atoms": 1.3, "density_g_per_cm3": 6.86, "volume_Å3_per_atom": 9.48, "magnetic_order": "antiferromagnetic", "kind_of_order_is_decided_in_this_method": true, "net_moment_μB_per_formula_unit": 0.0, "dimensions_of_bonding": 3, "is_polar": false, "nearest_neighbours_Å": {"B–B": 1.81, "Fe–B": 2.08, "V–B": 2.23}, "neighbours": {"V1": "5 B (4 at 2.27 and 1 at 2.34 Å), 6 Fe (2 at 2.49 and 4 at 2.53 Å) and 6 V (2 at 2.96 and 4 at 2.98 Å)", "V2": "5 B (2 at 2.23, 2 at 2.25 and 1 at 2.39 Å), 6 Fe (2 at 2.50, 2 at 2.53 and 2 at 2.60 Å) and 6 V at 2.82 to 3.23 Å", "Fe1": "4 B (2 at 2.08 and 2 at 2.18 Å), 6 V (2 at 2.49 and 4 at 2.53 Å) and 2 Fe at 2.51 Å [FeB₄ tetrahedron, angles 92 to 118°]", "Fe2": "3 B (2 at 2.08 and 1 at 2.19 Å), 6 V (2 at 2.50, 2 at 2.53 and 2 at 2.60 Å) and 3 Fe (2 at 2.51 and 1 at 2.59 Å)", "B1": "6 Fe at 2.08 Å and 3 V (1 at 2.34 and 2 at 2.39 Å) [BFe₆V₃ tricapped trigonal prism]", "B2": "1 B at 1.81 Å, 2 Fe at 2.18 and 2.19 Å and 6 V (2 at 2.23, 2 at 2.25 and 2 at 2.27 Å)"}, "lowest_mixture_of_other_formulas": [{"formula": "VB", "space_group": "Cmcm", "share_of_atoms": 0.667, "formation_energy_eV_per_atom": -0.917, "structure_is_from": "the Materials Project"}, {"formula": "Fe", "share_of_atoms": 0.333}], "energy_above_that_mixture_meV_per_atom": 115}, "structure": {"cell": {"a": 9.907, "b": 2.981, "c": 5.78}, "sites": [["V", "2e", 0.25, 0, 0.146], ["V", "4i", 0.045, 0, 0.7687], ["Fe", "2f", 0.25, 0.5, 0.8019], ["Fe", "4j", 0.1234, 0.5, 0.4249], ["B", "2e", 0.25, 0, 0.5515], ["B", "4j", 0.086, 0.5, 0.0522]], "relaxed_in": "r²SCAN", "before_relaxation": {"source": "a calculated one from the Alexandria database", "space_group": "Pmma", "cell": {"a": 9.949, "b": 2.955, "c": 5.801}, "sites": [["V", "2e", 0.25, 0, 0.146], ["V", "4i", 0.0447, 0, 0.7705], ["Fe", "2f", 0.25, 0.5, 0.8011], ["Fe", "4j", 0.1231, 0.5, 0.4258], ["B", "2e", 0.25, 0, 0.5514], ["B", "4j", 0.0869, 0.5, 0.0513]]}}, "notes_on_the_results": {"notes": ["Another structure of this formula, one built by analogy with a form of TaFeB, in space group P-62m, lies 4 meV per atom below the crystal, which counts as a tie, and has nearly the same volume.", "The relaxed crystal is itself among the listed phases, one from Alexandria."]}, "run_times": {"relaxation_and_ground_state": ["The learned potential PET-OMat, first guess at the structure, which DFT may not use (18 atoms): 8 s on 4 vCPUs (Intel Xeon).", "r²SCAN single point, 3 runs (18 atoms): from 16 s to 30 s (both of those: 60 k-points, spin-polarised) on 4 vCPUs, summing to 69 s.", "r²SCAN single point, 41 runs (spin-polarised): from 6 s (18 atoms, 270 k-points, light settings) to 89 s (18 atoms, 520 k-points) on 16 vCPUs, summing to 20 min.", "r²SCAN relaxation, 10 runs (spin-polarised): from 18 s (18 atoms, 240 k-points, 6 steps) to 88 s (36 atoms, 126 k-points, 6 steps) on 16 vCPUs, summing to 7.4 min.", "r²SCAN single point, 2 runs (18 atoms, 240 k-points, spin-polarised, light settings): 37 to 50 s each on 16 vCPUs (Intel Xeon).", "r²SCAN single point with band energies (18 atoms, 520 k-points, bands at 246 k-points, spin-polarised): 63 s on 16 vCPUs (AMD EPYC).", "Together these used 8.1 vCPU-hours."]}}